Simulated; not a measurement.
{"formula": "Pt4GeSi3", "space_group": "Pm", "property": "Bader charges", "method": {"name": "r²SCAN, with Bader's analysis of the density", "program": "our DFT code", "known_error": "In our tests on over 100 crystals, our DFT code's and VASP's mean charges of an element differed by 0.01 e in the median, and by about 0.3 e at most, in perchlorates, where our DFT code's match a calculation with all the electrons."}, "notes": ["Sites are numbered by element in the order of the structure's list, and are given only where an element's atoms differ by 0.05 e or more.", "A Bader charge is not an oxidation state: in a salt it's usually smaller, and in an alloy it also counts how the atoms share the space.", "Our own script averages the atoms' charges, and gives any maximum of the density on a bond between two like atoms of a non-metal or metalloid to those atoms.", "Electrons between the atoms, as in an electride, count as an atom's unless the density has a maximum there.", "The values leave out spin–orbit coupling."], "structure": {"cell": {"a": 5.665, "b": 3.627, "c": 6.008, "beta": 90.14}, "sites": [["Pt", "1a", 0, 0, 0], ["Pt", "1a", 0.4933, 0, 0.8995], ["Pt", "1b", 0.0166, 0.5, 0.4003], ["Pt", "1b", 0.5035, 0.5, 0.5235], ["Ge", "1a", 0.6855, 0, 0.2916], ["Si", "1a", 0.1851, 0, 0.6217], ["Si", "1b", 0.3231, 0.5, 0.1217], ["Si", "1b", 0.8233, 0.5, 0.7856]], "relaxed_in": "r²SCAN", "starting_structure": "a calculated one from the Open Quantum Materials Database"}, "values": {"mean_charges_e": {"Pt": -1.02, "Ge": 0.6, "Si": 1.16}, "charges_of_unlike_sites_e": {"Pt1": -1.05, "Pt2": -1.02, "Pt3": -1.12, "Pt4": -0.89, "Si1": 1.25, "Si2": 1.06, "Si3": 1.18}, "mean_basin_volumes_Å3": {"Pt": 19.6, "Ge": 13.3, "Si": 10.6}}, "ground_state": {"method": "r²SCAN", "program": "our DFT code", "energy_above_hull_meV_per_atom": 11, "magnetic_order": "none"}, "run_times": {"this_property": ["Our DFT code, r²SCAN single point with Bader charges (8 atoms, 720 k-points): 24 s on 16 vCPUs (AMD EPYC)."]}}